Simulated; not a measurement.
{"formula": "Sc2O2Te", "space_group": "P6_3/mmc", "property": "optical response and colour of a metal", "method": {"name": "r²SCAN", "program": "dft", "known_error": "In our tests on 21 metals, its reflectance near 633 nm missed the measured one by 4 percentage points in the median, but by 19 to 28 in copper, TiN and AuAl₂, and in an earlier test by 38 in VN."}, "notes": ["The spectrum is that of independent particles, without local fields or spin–orbit coupling. The free electrons' damping isn't calculated, but taken as 0.1 eV. The transitions between bands are smeared by 0.1 eV, and their lifetimes, which would smooth peaks and dips, are left out.", "A reflectance is a flat surface's at normal incidence, and the colour is that of its mirror reflection in daylight. They and ε are means over polarisations. The film is free-standing and has that mean ε, and the sunlight is AM1.5G. The sphere is far smaller than the wavelength, and a value for a range is a mean over photon energy."], "caution": "Some of these results are doubtful; see the notes after them.", "values": {"unscreened_plasma_energy_of_free_electrons_eV": null, "polarisation_of_plasmon_and_onset": "none, as they are those of the mean ε", "lowest_plasmon_eV": null, "interband_onset_eV": 1.24, "reflectance_percent": {"450 nm": 30, "550 nm": 29, "633 nm": 29, "650 nm": 29}, "permittivity_at_633_nm": {"ε1": 10, "ε2": 3.5}, "interband_ε2": {"0.5 eV": 0.0, "0.75 eV": 0.01, "1 eV": 0.23, "1.25 eV": 1.0, "1.5 eV": 3.1, "2 eV": 3.7, "3 eV": 6.0, "5 eV": 8.3}, "colour_CIELAB": {"L*": 61, "a*": 1, "b*": -1, "C*": 2}, "sunlight_absorbed_by_an_opaque_piece_percent": 72, "daylight_through_a_10_nm_film_percent": 57, "width_of_hyperbolic_range_eV": 0.0, "absorption_of_a_small_sphere_in_water_um2_per_um3": {"400 to 700 nm": 7.5, "700 to 1350 nm": 1.5}, "mean_interband_ε2_from_800_to_2500_nm": 0.77}, "structure": {"cell": {"a": 3.669, "c": 13.609}, "sites": [["Sc", "4f", "1/3", "2/3", 0.0944], ["O", "4f", "1/3", "2/3", 0.5599], ["Te", "2b", 0, 0, 0.25]], "relaxed_in": "r²SCAN", "starting_structure": "a calculated one from the Alexandria database"}, "ground_state": {"method": "r²SCAN", "program": "dft", "energy_above_hull_meV_per_atom": 102, "magnetic_order": "none"}, "notes_on_the_results": {"notes": ["In this method it is a semimetal, whose few free carriers depend on how the Fermi level is smeared. Their plasma energy comes out about 0.1 eV (0.2 across c and 0.1 along c), which is too rough to count as a value, and the plasmon gets none either.", "Up to 8 eV, the mean ε₂ of the transitions between bands has local peaks of 6.5 at 2.9 eV, 10 at 4.7 eV and 7.3 at 6.9 eV. It first reaches 1 at 1.24 eV.", "At 633 nm, depending on the polarisation, it reflects 27% across c and 32% along c, a contrast of 5 points.", "Between 0.5 and 5 eV, a small sphere of it in water absorbs with its most prominent peak at 3.04 eV, where its cross-section for each volume is 15 μm² per μm³ and ε is 4.6 + 5.2i for the polarisation that absorbs most. By 5 eV that cross-section has risen further, to 43. The sphere's plasmon needs ε₁ near −3.5 and a small ε₂.", "From 5.40 eV to 6.44 eV, ε₁ is negative for one polarisation and positive for another, and that is the widest of several such stretches. But to count as hyperbolic it has to be larger in size than ε₂ in both, and no such range is 0.05 eV wide. Within that stretch it comes nearest at 6.19 eV, where ε is 2.8 + 5.7i across c and −2.4 + 5.1i along c.", "The remaining notes are on the crystal's structure and ground state.", "Another structure of this formula, one built by analogy with a form of Y₂O₂Te, in space group I4/mmm, lies 55 meV per atom below the crystal.", "The ground state's bands, in r²SCAN, touch or overlap only slightly, and that functional can close a real gap.", "Spin–orbit coupling takes the ground state's density of states at the Fermi level from 0.02 to 0.04 per eV per atom."]}, "run_times": {"this_property": ["r²SCAN single point with independent-particle optics (10 atoms, 300 k-points, 118 bands, k·p interpolation between the k-points): 29 s on 4 vCPUs (Intel Xeon)."]}}